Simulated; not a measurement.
{"formula": "SrSnO3", "space_group": "R-3", "property": "Mössbauer parameters", "of": {"nucleus": "119Sn"}, "method": {"name": "r²SCAN", "program": "dft", "known_error": "In our tests its isomer shifts missed 27 measured ones by 0.12 mm/s on average, and its splittings were typically a quarter off, and too large for tin(II)."}, "notes": ["The parameters are for atoms at rest. Velocities are for the γ ray of 23.87 keV. The splitting has the sign of eQVzz, for the excited level's tabulated quadrupole moment Q of −132 mb (Stone, IAEA, INDC(NDS)-0833, 2021).", "The isomer shift is against CaSnO₃ or SnO₂, from the density at the nucleus by a straight line that is fitted to the measured shifts of 27 sites. How well it ranks similar crystals hasn't been tested.", "Spin–orbit coupling is left out, which can move the gradients at and beside Sn. In our tests it moved some heavy elements' by next to nothing, and Bi's in Bi₂Se₃ by over half.", "The remaining notes are on the crystal's structure and ground state.", "The gap in r²SCAN is typically 20 to 30% too narrow, by our tests."], "values": {"sites": {"Sn": {"isomer_shift_mm_per_s": 0.2, "quadrupole_splitting_mm_per_s": -0.16, "Vzz_1e21_V_per_m2": 1.97, "asymmetry": 0, "Vzz_axis": "along c"}}}, "structure": {"cell": {"a": 5.609, "c": 16.193}, "sites": [["Sr", "6c", 0, 0, 0.1337], ["Sn", "6c", 0, 0, 0.3421], ["O", "18f", 0.0144, 0.402, 0.9272]], "relaxed_in": "r²SCAN", "starting_structure": "a calculated one from the Open Quantum Materials Database"}, "ground_state": {"method": "r²SCAN", "program": "dft", "energy_above_hull_meV_per_atom": 64, "magnetic_order": "none"}, "notes_on_the_results": {"notes": ["By Löwdin's projections, Sn's valence shell holds 0.81 s and 1.47 p electrons, of which the p orbital along the axis of Vzz holds 0.49 electrons, and the two across it 0.49 each on average. These counts move charge from anions to cations, so they compare only between sites with like neighbours, and to about 0.03 electron. In our tests an imbalance of under 0.2 electron followed the gradient poorly. In a few test crystals an s electron was worth about +3.6 mm/s of shift, and a p electron −0.4.", "The remaining notes are on the crystal's structure and ground state.", "The crystal lies 64 meV per atom above another structure of this formula, a measured one (COD 9014162) in space group Pnma."]}, "run_times": {"this_property": ["r²SCAN single point with electric field gradients (10 atoms, 320 k-points): 8 s on 4 vCPUs (AMD EPYC).", "r²SCAN single point (10 atoms, 320 k-points): 16 s on 4 vCPUs (AMD EPYC).", "Together these used 96 vCPU-seconds."]}}